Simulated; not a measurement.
{"formula": "La3PdO", "space_group": "Pnma", "property": "relaxed structure and formation energy", "method": {"name": "r²SCAN", "program": "dft", "known_error": "On compounds other than oxides and halides in our tests, it missed measured formation enthalpies by 0.06 eV per atom and volumes by 1.6% on average. Its competing phases and elements may have used any of our builds. Put on one zero, their energies agreed within 0.13 meV per atom in nine of ten, but about one magnetic run in fifty ended in another state."}, "notes": ["A learned potential took the relaxation's first steps, and DFT finished it. No distortion of lower symmetry was looked for, except any that an order of spins or orbitals brings, so the crystal may be unstable against one.", "The hull is built from a list of measured and predicted phases of these elements, in the same method. Most of those were relaxed by a learned potential and then loosely by DFT, which in a few left the potential's cell as it was.", "In our tests the cohesive energies of 22 transition metals missed by 0.4 eV per atom on average, and a compound carries its elements' errors in proportion.", "The states at the Fermi level are averaged over about 0.1 eV.", "A label such as La1 counts that element's sites, in the structure's order.", "The formation energy is relative to double hcp La, fcc Pd (ferromagnetic in r²SCAN, unlike the real metal; the moments lower that metal by about 10 meV per Pd atom) and O₂ molecules.", "Our list of phases has no other structure of this formula, so none was compared."], "structure": {"cell": {"a": 7.196, "b": 10.161, "c": 6.765}, "sites": [["La", "4c", 0.0269, 0.25, 0.1179], ["La", "8d", 0.1899, 0.0556, 0.6882], ["Pd", "4c", 0.4099, 0.25, 0.9477], ["O", "4a", 0, 0, 0]], "relaxed_in": "r²SCAN", "before_relaxation": {"source": "a guess, made by putting other elements into another crystal's structure, and relaxing or resizing it with learned potentials", "space_group": "Pnma", "cell": {"a": 7.239, "b": 9.999, "c": 6.649}, "sites": [["La", "4c", 0.0276, 0.25, 0.1122], ["La", "8d", 0.1947, 0.0537, 0.686], ["Pd", "4c", 0.4183, 0.25, 0.9571], ["O", "4a", 0, 0, 0]]}}, "values": {"formation_energy_eV_per_atom": -1.555, "energy_above_hull_meV_per_atom": 29, "cohesive_energy_eV_per_atom": 5.3, "band_gap_eV": 0.0, "states_at_fermi_level_per_eV_per_atom": 0.74, "unenhanced_sommerfeld_coefficient_mJ_per_K2_per_mol_of_atoms": 1.75, "density_g_per_cm3": 7.24, "volume_Å3_per_atom": 24.73, "magnetic_order": "none", "dimensions_of_bonding": 3, "is_polar": false, "nearest_neighbours_Å": {"La–O": 2.58, "La–Pd": 2.97}, "neighbours": {"La1": "2 O at 2.67 Å (144° apart), 2 Pd at 2.99 and 3.06 Å and 10 La at 3.71 to 4.02 Å [1 more Pd at 3.92 Å]", "La2": "2 O at 2.58 and 2.63 Å (143° apart), 3 Pd (1 at 2.97, 1 at 3.08 and 1 at 3.58 Å) and 10 La at 3.67 to 3.95 Å", "Pd": "8 La (6 at 2.97 to 3.08 and 2 at 3.58 Å)", "O": "6 La (2 at 2.58, 2 at 2.63 and 2 at 2.67 Å) [OLa₆ octahedron]"}, "lowest_mixture_of_other_formulas": [{"formula": "La7Pd3", "space_group": "P6_3mc", "share_of_atoms": 0.667, "formation_energy_eV_per_atom": -0.534, "structure_is_from": "the Materials Project"}, {"formula": "La2O3", "space_group": "P-3m1", "share_of_atoms": 0.333, "formation_energy_eV_per_atom": -3.683, "structure_is_from": "the Materials Project"}], "energy_above_that_mixture_meV_per_atom": 29}, "notes_on_the_results": {"notes": ["The relaxed crystal is itself among the listed phases, one built by analogy with a form of La₃AuO.", "No lower state came from starting with parallel or opposed spins. The first, coarse run had moments, which died in the relaxation."]}, "run_times": {"relaxation_and_ground_state": ["The learned potential PET-MAD, first guess at the structure, which DFT may not use (20 atoms): 10 s on 4 vCPUs (AMD EPYC).", "r²SCAN single point, 2 runs (20 atoms): 45 s (72 k-points, light settings) and 1.7 min (24 k-points, spin-polarised) on 4 vCPUs (Intel Xeon).", "r²SCAN single point, 10 runs (20 atoms): from 24 s to 56 s (both of those: 72 k-points, spin-polarised, light settings) on 16 vCPUs, summing to 7.4 min.", "r²SCAN relaxation (20 atoms, 90 k-points, spin-polarised, 7 steps): 2.3 min on 16 vCPUs (Intel Xeon).", "r²SCAN single point with band energies (20 atoms, 96 k-points, bands at 114 k-points): 39 s on 16 vCPUs (AMD EPYC).", "Together these used 2.9 vCPU-hours."]}}